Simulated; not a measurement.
{"formula": "Nd2Ti3O8Cl2", "space_group": "Pbcn", "property": "band gap", "method": {"name": "HSE06, without phonons or spin–orbit coupling", "program": "our DFT code"}, "notes": ["Real 4f levels can lie within the gap, and absorb light below it.", "Coordinates of k are in the reciprocal axes of the conventional cell.", "The remaining notes are on the crystal's structure and ground state.", "Nd is calculated as trivalent, with its 4f electrons held in the core, so their moment and levels are left out. Its PAW file is pslibrary's, regenerated with an added f projector that was set by agreement with VASP."], "values": {"band_gap_eV": 4.66, "gap_type": "direct", "valence_top_at": "Γ", "conduction_bottom_at": "Γ", "least_direct_gap_eV": 4.66}, "structure": {"cell": {"a": 14.837, "b": 11.582, "c": 5.028}, "sites": [["Nd", "8d", 0.1627, 0.1369, 0.0225], ["Ti", "4c", 0, 0.592, 0.25], ["Ti", "8d", 0.1623, 0.4227, 0.1291], ["O", "8d", 0.0765, 0.455, 0.4379], ["O", "8d", 0.0812, 0.3177, 0.9261], ["O", "8d", 0.2205, 0.2986, 0.2508], ["O", "8d", 0.2368, 0.4689, 0.8284], ["Cl", "8d", 0.0766, 0.1031, 0.5178]], "relaxed_in": "r²SCAN", "starting_structure": "a calculated one from the Materials Project"}, "ground_state": {"method": "r²SCAN", "program": "our DFT code", "energy_above_hull_meV_per_atom": 0, "band_gap_eV": 3.5, "magnetic_order_without_4f_moments": "none"}, "notes_on_the_results": {"notes": ["The conduction bands are as low at the zone-boundary point k = (0.5, 0.5, 0), to within 0.01 eV."], "on_the_method": {"known_error": "In our tests on 35 oxides of early transition metals to which it gave over 4 eV, HSE06's gap was always wider than the measured one, mostly an edge of absorption, by 1.0 eV on average."}}, "run_times": {"this_property": ["Our DFT code, HSE06 single point with band energies (60 atoms, 6 k-points, bands at 7 k-points): 7.8 min on 32 vCPUs (AMD EPYC)."]}}